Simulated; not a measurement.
{"formula": "TaTeS", "space_group": "P2_1/m", "property": "band gap", "method": {"name": "HSE06, without phonons or spin–orbit coupling, but for the values that name the coupling", "program": "dft", "known_error": "In our tests HSE06 closed several narrow gaps, of up to 0.3 eV, and an optical one of 0.75 eV. A zero can also be false where the real crystal has a lower symmetry."}, "notes": ["The calculation keeps the crystal's symmetry, so it could miss a gap that needs orbitals or charges to order, or atoms to pair."], "caution": "The crystal's structure or ground state is in some doubt; see the notes after the results.", "values": {"band_gap_eV": 0.0, "band_gap_with_spin_orbit_eV": 0.0}, "structure": {"cell": {"a": 6.118, "b": 3.551, "c": 7.243, "beta": 111.14}, "sites": [["Ta", "2e", 0.2183, 0.25, 0.4975], ["Te", "2e", 0.4679, 0.25, 0.2321], ["S", "2e", 1.0012, 0.25, 0.7209]], "relaxed_in": "r²SCAN+rVV10", "starting_structure": "a calculated one from the Alexandria database"}, "ground_state": {"method": "r²SCAN+rVV10", "program": "dft", "energy_above_hull_meV_per_atom": 81, "band_gap_eV": 0.0, "band_gap_with_spin_orbit_eV": 0.0, "magnetic_order": "none"}, "notes_on_the_results": {"notes": ["When HSE06 is made self-consistent with spin–orbit coupling, there is still no gap.", "The remaining notes are on the crystal's structure and ground state.", "Another structure of this formula, one from Alexandria in space group P2_1/m too but with its atoms arranged differently, lies 22 meV per atom below the crystal."]}, "run_times": {"this_property": ["HSE06 single point with band energies (6 atoms, 96 k-points, bands at 6 k-points): 14 s on 16 vCPUs (AMD EPYC).", "HSE06 single point (6 atoms, 96 k-points): 19 s on 16 vCPUs (Intel Xeon).", "r²SCAN+SOC single point with band energies (6 atoms, 192 k-points, with a search for the band edges over many further k-points): 16 s on 16 vCPUs (AMD EPYC).", "HSE06+SOC single point with band energies (6 atoms, 96 k-points, bands at 2 k-points): 1.9 min on 16 vCPUs (AMD EPYC).", "r²SCAN single point, 2 runs (6 atoms): 6 s (60 k-points) and 20 s (588 k-points) on 4 vCPUs (AMD EPYC).", "r²SCAN single point with band energies (6 atoms, 280 k-points, bands at 420 k-points): 9 s on 16 vCPUs (AMD EPYC).", "Together these used 48 vCPU-minutes."]}}